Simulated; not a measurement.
{"formula": "SrAuZn2In", "space_group": "Imm2", "property": "Mössbauer parameters", "of": {"nucleus": "197Au"}, "method": {"name": "r²SCAN", "program": "dft", "known_error": "Those of linear gold(I) were 11 to 38% too small, and those of square-planar gold(III) up to 1.9 mm/s off, most of all where the measured one is near zero."}, "notes": ["Spin–orbit coupling is left out, which can move the gradients at and beside Au and In. In our tests it moved some heavy elements' by next to nothing, and Bi's in Bi₂Se₃ by over half.", "Where the asymmetry is near 1, the signs and Vzz's axis say little.", "The line was fitted to shifts from −1.47 to +2.45 mm/s, so one outside that range may be further off."], "structure": {"cell": {"a": 4.403, "b": 4.393, "c": 11.567}, "sites": [["Sr", "2a", 0, 0, 0], ["Au", "2a", 0, 0, 0.3937], ["Zn", "2a", 0, 0, 0.6157], ["Zn", "2b", 0, 0.5, 0.2494], ["In", "2b", 0, 0.5, 0.7488]], "relaxed_in": "r²SCAN", "starting_structure": "a calculated one from the Alexandria database"}, "values": {"sites": {"Au": {"isomer_shift_mm_per_s": null, "quadrupole_splitting_mm_per_s": 1.26, "Vzz_1e21_V_per_m2": 10.3, "asymmetry": 0.99}}}, "ground_state": {"method": "r²SCAN", "program": "dft", "energy_above_hull_meV_per_atom": 46, "magnetic_order": "none"}, "notes_on_the_results": {"notes": ["The parameters are for atoms at rest. Velocities are for the γ ray of 77.3 keV. The splitting has the sign of eQVzz, for the ground level's tabulated quadrupole moment Q of +547 mb (Stone, IAEA, INDC(NDS)-0833, 2021).", "At Au the isomer shift comes out as +4.88 mm/s.", "At Au the asymmetry is so near 1 that the quadrupole splitting and Vzz have no sign.", "By Löwdin's projections in the DFT code, Au's d orbitals hold 9.69 electrons, and dxy + dx²−y² − (dxz + dyz)/2 − dz² is 0.00, with z along the axis of Vzz. These counts move charge from anions to cations, so they compare only between sites with like neighbours, and to about 0.03 electron. A positive imbalance makes Vzz more positive, but uneven p orbitals, which aren't counted, often outweigh it.", "The isomer shift is against a source in Pt, from the density at the nucleus by a straight line that is fitted to the measured shifts of 12 sites. It misses those by nearly a fifth of their range, so the shift isn't given as a value."]}, "run_times": {"this_property": ["r²SCAN single point with electric field gradients (5 atoms, 3,840 k-points): 2.3 min on 4 vCPUs (Intel Xeon).", "r²SCAN single point with electric field gradients on a coarser k-mesh as a check (5 atoms, 1,600 k-points): 25 s on 4 vCPUs (Intel Xeon).", "r²SCAN single point (5 atoms, 864 k-points): 41 s on 4 vCPUs (AMD EPYC).", "Together these used 14 vCPU-minutes."]}}